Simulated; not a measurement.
{"formula": "LiCuAl2S4", "space_group": "I-4", "property": "refractive index and optical absorption", "method": {"name": "r²SCAN by independent particles, moved to HSE06's gap, without excitons, local fields, phonons or spin–orbit coupling", "program": "dft", "known_error": "In our tests on 54 crystals with direct gaps over 1.2 eV, it missed the refractive index measured below the gap by 3% on average, while Abbe numbers were about a quarter too high, and absorption near the edge was often only half the measured."}, "notes": ["The onsets share the error of HSE06's gap. In our tests on 80 compounds of Cu or Ag, HSE06 missed the measured gap by 0.35 eV on average, and was usually too narrow.", "The remaining notes are on the crystal's structure and ground state.", "r²SCAN puts Cu's and Ag's filled d levels too high, so such a compound's gap is typically 0.6 to 1.1 eV too narrow, and can close."], "values": {"refractive_index_at_long_wavelengths": 2.19, "electronic_permittivity": 4.78, "refractive_index_at_589_nm": 2.26, "refractive_index_at_589_nm_by_polarisation": {"across c": 2.27, "along c": 2.25}, "birefringence_at_long_wavelengths": 0.021, "birefringence_at_589_nm": 0.025, "abbe_number": 21, "onset_of_direct_absorption_at_1_per_μm_eV": 3.93, "onset_above_band_gap_eV": 0.3, "onset_of_direct_absorption_at_10_per_μm_eV": 4.41, "direct_absorption_at_589_nm_per_μm": 0, "efficiency_of_an_ideal_solar_cell_0.5_μm_thick_by_direct_absorption_percent": 0.2}, "structure": {"cell": {"a": 5.396, "c": 10.408}, "sites": [["Li", "2a", 0, 0, 0], ["Cu", "2c", 0, 0.5, 0.25], ["Al", "2b", 0, 0, 0.5], ["Al", "2d", 0, 0.5, 0.75], ["S", "8g", 0.2346, 0.2444, 0.6276]], "relaxed_in": "r²SCAN", "starting_structure": "a calculated one, made by putting other elements into a structure from the Materials Project or the Crystallography Open Database and relaxing it with the learned potential PET-OMat"}, "ground_state": {"method": "r²SCAN", "program": "dft", "energy_above_hull_meV_per_atom": 6, "magnetic_order": "none"}, "notes_on_the_results": {"notes": ["Every transition is moved up by 0.90 eV, which makes the least direct gap 3.62 eV, as in HSE06. That is also its band gap.", "The transition across r²SCAN's least direct gap, at Γ, is forbidden or nearly so: its Kane energy 2|p|²/m is under 0.01 eV. The first transition at that point whose mean Kane energy is 1 eV or more lies 0.32 eV higher.", "Direct absorption that is under 1 per μm, but can still matter in a thick piece, begins at the least direct gap of 3.62 eV.", "Some polarisation reaches 1 per μm at 3.86 eV, and at 3.96 eV all of them do, a spread of 0.10 eV. By axis, it is first reached at 3.86 eV across c and 3.96 eV along c.", "Up to 11 eV, the mean ε₂, smoothed by 0.1 eV, has peaks of 4.4 at 5.3 eV and 11 at 8.1 eV."]}, "run_times": {"this_property": ["HSE06 single point with band energies (8 atoms, 75 k-points, bands at 5 k-points): 12 s on 16 vCPUs (Intel Xeon).", "r²SCAN single point with independent-particle optics (8 atoms, 128 k-points, 57 bands, k·p interpolation between the k-points): 40 s on 4 vCPUs (Intel Xeon).", "r²SCAN single point with independent-particle optics (8 atoms, 128 k-points, 1 k-point for the optics, 15 empty bands): 15 s on 4 vCPUs (Intel Xeon).", "Together these used 6.9 vCPU-minutes."]}}